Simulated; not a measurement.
{"formula": "CaWO4", "space_group": "I4_1/a", "property": "point defect", "of": {"defect": "Ca on W's site"}, "method": {"name": "HSE06 supercell at one k-point, with the atoms held where r²SCAN left them after a search in PBEsol, and corrected for its size", "program": "VASP 6.6.1, with our DFT code for the band gap and the permittivities, and pydefect 0.10.1 for the correction", "known_error": "This sort of defect wasn't checked systematically, but donors' levels deeper than 0.1 eV were 0.3 eV from measured ones on average, and anion vacancies' 0.5 eV."}, "notes": ["Charges from +4 to −4 were calculated, in a supercell of 60 atoms whose images lie 10.0 Å apart. There, at one mean-value k-point, away from Γ, VASP relaxed 31 defect structures with PBEsol, and then, with r²SCAN, the best at each charge that the defect held. A relaxation stops, often at its first step in the second functional, once it is predicted to gain under 4 meV more in the first or 8 meV in the second, and that gain is counted. One that runs out of steps may have up to 50 meV left. The size correction (after Kumagai and Oba) uses a static permittivity of 9.3 to 10.9 by axis.", "In such a compound of W, HSE06's gap may be too wide as well as too narrow, and the levels' depths err with it.", "The remaining notes are on the crystal's structure and ground state.", "In a wide-gap oxide of Ti, V, Nb, Ta, Mo or W, the gap in r²SCAN is typically 0 to 15% below the measured edge of absorption, by our tests."], "caution": "Some of these results are doubtful; see the notes after them.", "structure": {"origin_choice": 2, "cell": {"a": 5.243, "c": 11.341}, "sites": [["Ca", "4a", 0, 0.25, 0.125], ["W", "4b", 0, 0.25, 0.625], ["O", "16f", 0.1535, 0.0087, 0.711]], "relaxed_in": "r²SCAN", "starting_structure": "a calculated one from the Materials Project"}, "values": {"host_band_gap_eV": 5.68, "stable_charges": [4, 2, 1, 0, -1, -2, -4], "transition_levels": [{"charges": "+4/+2", "above_valence_band_eV": 1.13, "below_conduction_band_eV": 4.55}, {"charges": "+2/+1", "above_valence_band_eV": 1.2, "below_conduction_band_eV": 4.48}, {"charges": "+1/0", "above_valence_band_eV": 1.71, "below_conduction_band_eV": 3.98}, {"charges": "0/-1", "above_valence_band_eV": 2.22, "below_conduction_band_eV": 3.46}, {"charges": "-1/-2", "above_valence_band_eV": 2.57, "below_conduction_band_eV": 3.12}, {"charges": "-2/-4", "above_valence_band_eV": 2.86, "below_conduction_band_eV": 2.83}]}, "ground_state": {"method": "r²SCAN", "program": "our DFT code", "energy_above_hull_meV_per_atom": 0, "magnetic_order": "none"}, "notes_on_the_results": {"notes": ["VASP then ran HSE06 on nine of the defect's structures and on the perfect cell, with the atoms held. Those are the states that were stable in r²SCAN or might become so, and the hybrid hasn't tested any other charge. The valence-band top is the perfect cell's highest level, moved by r²SCAN's step from its k-point to the true top, and the gap of 5.7 eV is HSE06's by our DFT code. These values leave out spin–orbit coupling, which narrows the ground state's gap by 0.04 eV.", "As the Fermi level rises through the gap, the defect's charge goes from +4 to +2, then +1, then 0, then −1, then −2, then −4. (+4/+2) lies 1.13 eV above the valence-band top and 4.55 eV below the conduction-band bottom. It takes more than one electron at once (negative U), and there the charge +3 lies 0.36 eV higher. (+2/+1) lies 1.20 eV above the valence-band top and 4.48 eV below the conduction-band bottom. (+1/0) lies 1.71 eV above the valence-band top and 3.98 eV below the conduction-band bottom. (0/−1) lies 2.22 eV above the valence-band top and 3.46 eV below the conduction-band bottom. (−1/−2) lies 2.57 eV above the valence-band top and 3.12 eV below the conduction-band bottom. (−2/−4) lies 2.86 eV above the valence-band top and 2.83 eV below the conduction-band bottom. It takes more than one electron at once (negative U), and there the charge −3 lies 0.16 eV higher.", "Counting from the valence-band top, the study from r²SCAN's energies, in the same gap, has (+4/+2) at 0.94 eV; (+2/+1) at 1.05 eV; (+1/0) at 1.72 eV; (0/−1) at 2.08 eV; (−1/−2) at 2.49 eV; (−2/−4) at 2.73 eV.", "At a charge of −4, it has 8 O at 2.25 to 2.70 Å, where W had 8 O at 1.79 to 2.89 Å. At a charge of −2, it has 6 O at 2.19 to 2.49 Å, where W had 4 O at 1.79 Å, and lies 0.3 Å off the site, and one O atom has moved 1.5 Å off its site. At a charge of −1, with one unpaired electron and 89% of the atoms' spin on two O, it has 6 O at 2.15 to 2.46 Å, where W had 4 O at 1.79 Å, and lies 0.5 Å off the site, and one O atom has moved 1.7 Å off its site. At a charge of 0, it has 6 O at 2.16 to 2.46 Å, where W had 4 O at 1.79 Å, and lies 0.5 Å off the site, and one O atom has moved 1.8 Å off its site. At a charge of +1, with one unpaired electron and 88% of the atoms' spin on two O, it has 7 O at 2.21 to 2.60 Å, where W had 4 O at 1.79 Å, and lies 0.5 Å off the site, and one O atom has moved 1.8 Å off its site.", "At a charge of −1, HSE06 leaves a force of 1.8 eV/Å, net of any in the perfect cell, on an atom, so that state might gain up to some tenths of an eV by relaxing.", "This Ca has no valence electron left to give once the defect's charge is −4, so at −2 and 0 the further holes are on the host's atoms, some of which may have formed a new bond. Only the nearest neighbours are listed, so longer bonds may be left out.", "The remaining notes are on the crystal's structure and ground state.", "The crystal's relaxation began in space group C2/c with 12 atoms in the primitive cell, and ended within 0.03 Å of the higher symmetry of space group I4_1/a.", "An estimate puts this formula's other structure higher. It rests on a stored DFT result in our DFT code's r²SCAN+rVV10, shifted by a fit to the scale of our DFT code's r²SCAN. Only the shift depends on a structure that a learned potential relaxed."]}, "run_times": {"this_property": ["Our DFT code, r²SCAN single point, 2 runs (12 atoms): 8 s (60 k-points) and 14 s (245 k-points) on 4 vCPUs (AMD EPYC).", "Our DFT code, HSE06 single point with band energies (12 atoms, 32 k-points, bands at 2 k-points): 32 s on 16 vCPUs (AMD EPYC).", "Our DFT code, r²SCAN single point with band energies (12 atoms, 128 k-points, bands at 4 k-points): 10 s on 4 vCPUs (AMD EPYC).", "Our DFT code, r²SCAN DFPT Γ-point phonons, permittivity and Born charges with their ground state (12 atoms, 60 k-points, 60-point k-mesh for the density and further k-points of its own for the field's response): 18 s on 16 vCPUs (AMD EPYC).", "pydefect, finite-size charge corrections, 42 runs: 2 to 3 s each on 4 vCPUs (AMD EPYC), summing to 95 s.", "Its runs, timed or not, include those on the perfect crystal, and the semilocal search for the defect's structures."]}}